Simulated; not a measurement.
{"formula": "Bi", "space_group": "R-3m", "property": "relaxed structure and ground state", "method": {"name": "optB86b-vdW", "program": "VASP 6.6.1", "in_general": "The crystal is relaxed with density functional theory in VASP, a plane-wave PAW code, using optB86b-vdW, a nonlocal van der Waals functional, with spin. DFT starts from a learned potential's guess (PET-MAD or PET-OMat) where that lies near the starting structure, and from the starting structure too where the guess goes far. A few collinear magnetic orders are tried wherever a moment survives, and the relaxation keeps the starting symmetry unless such an order lowers it. All this is at 0 K, for perfectly ordered crystals, without zero-point energy, spin–orbit coupling or a Hubbard U. VASP gives the energies, forces and stresses, and our own optimiser moves the atoms and the cell, with the stress corrected for the finite cutoff."}, "structure": {"cell": {"a": 4.563, "c": 11.765}, "sites": [["Bi", "6c", 0, 0, 0.2356]], "relaxed_in": "optB86b-vdW", "starting_structure": "a measured one from the Crystallography Open Database", "before_relaxation": {"space_group": "R-3m", "cell": {"a": 4.546, "c": 11.862}, "sites": [["Bi", "6c", 0, 0, 0.2339]]}}, "values": {"volume_Å3_per_atom": 35.36, "density_g_per_cm3": 9.82, "formation_energy_eV_per_atom": 0.0, "band_gap_eV": 0.0, "magnetic_order": "none"}, "measured": ["Measured at 298 K: a = 4.546 Å and c = 11.862 Å (Schiferl and Barrett, Journal of Applied Crystallography, 1969; COD 9009658). The relaxed volume is 0.1% smaller. In the measured cell, the relaxed fractional coordinates put every atom within 0.02 Å of its measured place."], "notes_on_the_results": {"notes": ["Relaxed Bi: space group R-3m, 2 atoms in the primitive cell, 35.36 Å³ per atom, 9.82 g/cm³", "Neighbours: Bi has 6 Bi (3 at 3.09 and 3 at 3.50 Å) [octahedron, uneven bonds, angles 81 to 95°].", "The strongest bonds, judged by their lengths, form a three-dimensional network, which would be layers without the Bi–Bi bonds of 3.50 Å or more.", "Formation energy: 0.000 eV per atom, from rhombohedral Bi (space group R-3m).", "Magnetism: no moments survive from a start with parallel spins.", "Band gap (optB86b-vdW): none, as the valence and conduction bands overlap, by at least 0.29 eV. The density of states at the Fermi level, averaged over about 0.1 eV, is 0.08 per eV per atom."]}, "run_times": {"this_calculation": ["VASP, optB86b-vdW single point (2 atoms, 4×4×4 k-mesh, spin-polarised, light settings): 16 s on 16 vCPUs (AMD EPYC).", "The learned potential PET-OMat, finite-difference Hessian to precondition DFT's relaxation, 3 runs (2 atoms): 9 to 13 s each on 4 vCPUs (AMD EPYC), summing to 32 s.", "VASP, optB86b-vdW relaxation, 3 runs (2 atoms): from 35 s (5×5×5 k-mesh, 3 steps) to 62 s (7×7×7 k-mesh, 4 steps) on 16 vCPUs, summing to 2.5 min.", "VASP, optB86b-vdW single point with band energies (2 atoms, 7×7×7 k-mesh, bands at 828 k-points): 75 s on 16 vCPUs (Intel Xeon).", "Together these used 66 vCPU-minutes."]}}